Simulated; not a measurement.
{"formula": "Na2PtBr6", "space_group": "R-3", "property": "electric field gradients and quadrupole couplings", "method": {"name": "r²SCAN+rVV10", "program": "dft", "known_error": "In our tests on 74 crystals, 83 quadrupole couplings of various elements lay typically 10% from the measured ones, and within 25% four times in five, though small ones can be far off."}, "notes": ["The gradients are for atoms at rest. Vzz is the tensor's principal value of largest size. A coupling is the size of eQVzz/h, for the isotope's tabulated quadrupole moment Q (Stone, IAEA, INDC(NDS)-0833, 2021).", "Spin–orbit coupling is left out, which can move the gradients at and beside Pt. In our tests it moved some heavy elements' by next to nothing, and Bi's in Bi₂Se₃ by over half.", "The remaining notes are on the crystal's structure and ground state.", "In our tests on compounds of Rh, Ir, Pd, Pt or Au with oxygen or a halogen, the gap in r²SCAN+rVV10 was typically 30 to 50% narrower than HSE06's, which may itself be too wide."], "values": {"sites": {"Na": {"Vzz_1e21_V_per_m2": 0.37, "asymmetry": 0.0, "isotope": "23Na", "quadrupole_coupling_size_MHz": 0.925, "highest_NQR_line_MHz": 0.463}, "Pt": {"Vzz_1e21_V_per_m2": null}, "Br": {"Vzz_1e21_V_per_m2": 54.9, "asymmetry": 0.06, "Vzz_axis": "towards a neighbouring Pt", "isotope": "79Br", "quadrupole_coupling_size_MHz": 409, "highest_NQR_line_MHz": 205}}}, "structure": {"cell": {"a": 7.016, "c": 17.403}, "sites": [["Na", "6c", 0, 0, 0.3078], ["Pt", "3a", 0, 0, 0], ["Br", "18f", 0.0451, 0.3084, 0.0834]], "relaxed_in": "r²SCAN+rVV10", "starting_structure": "a calculated one, made by putting other elements into a structure from the Materials Project or the Crystallography Open Database and relaxing it with the learned potential PET-OMat"}, "ground_state": {"method": "r²SCAN+rVV10", "program": "dft", "energy_above_hull_meV_per_atom": 6, "magnetic_order": "none"}, "notes_on_the_results": {"notes": ["In 10²¹ V/m², Vzz comes out as −0.51 (asymmetry 0.00) at Pt. That isn't given as a value, since it's what is left of large parts that cancel, on which our codes have disagreed.", "Among the atoms of Br, Vzz lies along 3 different directions.", "By Löwdin's projections, Br's p orbital along the axis of Vzz holds 1.48 electrons, and the two across it 1.95 each on average. These counts move charge from anions to cations, so they compare only between sites with like neighbours, and to about 0.03 electron. In our tests such counts followed large changes of a gradient, but not always those of about 10%.", "The remaining notes are on the crystal's structure and ground state.", "The crystal lies 6 meV per atom above another structure of this formula, one built by analogy with a form of Na₂PtCl₆, in space group P2_1/c."]}, "run_times": {"this_property": ["r²SCAN+rVV10 single point with electric field gradients (9 atoms, 162 k-points): 15 s on 4 vCPUs (Intel Xeon).", "r²SCAN+rVV10 single point (9 atoms, 162 k-points): 18 s on 4 vCPUs (AMD EPYC).", "Together these used 2.2 vCPU-minutes."]}}